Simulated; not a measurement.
{"formula": "MgZrCo2", "space_group": "P4/mmm", "property": "altermagnetism and spin splitting", "method": {"name": "r²SCAN", "program": "dft", "known_error": "Its classing of a given order agreed with a second analysis for all 137 antiferromagnets in our tests, so it is as sure as the calculated order and structure."}, "notes": ["The remaining notes are on the crystal's structure and ground state.", "r²SCAN puts the magnetic metals Cr, Fe and Co too low in energy beside many of their compounds, so one that has been made can seem unstable, most of all where that element is among its competing phases.", "r²SCAN can give a metal moments that are too large, or that the real one lacks, and can choose the wrong order."], "values": {"is_altermagnet": false, "largest_spin_moment_within_a_sphere_μB": 1.35}, "structure": {"cell": {"a": 3.179, "c": 6.132}, "sites": [["Mg", "1a", 0, 0, 0], ["Zr", "1b", 0, 0, 0.5], ["Co", "2h", 0.5, 0.5, 0.2591]], "relaxed_in": "r²SCAN", "starting_structure": "a guess, made by putting other elements into a known structure and scaling its cell"}, "ground_state": {"method": "r²SCAN", "program": "dft", "energy_above_hull_meV_per_atom": 74, "magnetic_order": "antiferromagnetic"}, "notes_on_the_results": {"notes": ["In the calculated order, spins are opposed in all of the Co–Co pairs at 2.95 Å and in 1/5 at 3.18 Å. The real crystal's pattern can be another.", "It isn't an altermagnet, since an inversion takes one spin's atoms to the other's, which makes the two spins' bands the same at every k-point. None of the orders that were searched is one.", "The remaining notes are on the crystal's structure and ground state.", "Another structure of this formula, one built by analogy with a form of ZrCo₂Zn, in space group Fm-3m, lies 17 meV per atom below the crystal."]}}